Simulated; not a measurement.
{"formula": "Cu6AuSn", "space_group": "P-6m2", "property": "Bader charges", "method": {"name": "r²SCAN, with Bader's analysis of the density", "program": "our DFT code", "known_error": "In our tests on over 100 crystals, our DFT code's and VASP's mean charges of an element differed by 0.01 e in the median, and by about 0.3 e at most, in perchlorates, where our DFT code's match a calculation with all the electrons."}, "notes": ["A Bader charge is not an oxidation state: in a salt it's usually smaller, and in an alloy it also counts how the atoms share the space.", "Our own script averages the atoms' charges, and gives any maximum of the density on a bond between two like atoms of a non-metal or metalloid to those atoms.", "Electrons between the atoms, as in an electride, count as an atom's unless the density has a maximum there.", "The values leave out spin–orbit coupling."], "structure": {"cell": {"a": 5.363, "c": 4.328}, "sites": [["Cu", "3j", 0.5084, 0.4916, 0], ["Cu", "3k", 0.8265, 0.1735, 0.5], ["Au", "1a", 0, 0, 0], ["Sn", "1d", "1/3", "2/3", 0.5]], "relaxed_in": "r²SCAN", "starting_structure": "a calculated one from the Alexandria database"}, "values": {"mean_charges_e": {"Cu": 0.06, "Au": -0.59, "Sn": 0.25}, "mean_basin_volumes_Å3": {"Cu": 11.9, "Au": 18.8, "Sn": 17.5}}, "ground_state": {"method": "r²SCAN", "program": "our DFT code", "energy_above_hull_meV_per_atom": 32, "magnetic_order": "none"}, "notes_on_the_results": {"notes": ["The remaining notes are on the crystal's structure and ground state.", "The crystal's relaxation began in space group Amm2 with 8 atoms in the primitive cell, and ended within 0.03 Å of the higher symmetry of space group P-6m2."]}, "run_times": {"this_property": ["Our DFT code, r²SCAN single point with Bader charges (8 atoms, 864 k-points): 71 s on 4 vCPUs (AMD EPYC)."]}}